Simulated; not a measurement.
{"formula": "LiCo2O4", "space_group": "P2/m", "property": "a calculation that gave no result", "of": {"calculation": "the dielectric response"}, "method": {"name": "the dielectric response, for the crystal as relaxed in r²SCAN+U (U = 2.3 eV on Co)", "program": "dft"}, "notes": ["Perturbation theory here doesn't take r²SCAN+U with spin. So this calculation moves atoms for the vibrations and the Born charges, and takes the electronic permittivity from HSE06, or failing that from PBEsol. It also repeats the whole in PBEsol, for comparison.", "The remaining notes are on the crystal's structure and ground state.", "A real form can lie above another if it is made at high pressure or temperature. DFT can also misrank two forms, as r²SCAN puts rutile above anatase, and hcp Co above bcc.", "In our tests on oxides, the gap in r²SCAN with a U missed measured ones by 0.5 eV on average, and was about as often too wide as too narrow.", "r²SCAN+U can choose the wrong magnetic order, or give one to a crystal that really has none."], "structure": {"cell": {"a": 4.829, "b": 2.809, "c": 5.091, "beta": 109.9}, "sites": [["Li", "1a", 0, 0, 0], ["Co", "1f", 0, 0.5, 0.5], ["Co", "1g", 0.5, 0, 0.5], ["O", "2m", 0.2321, 0, 0.7015], ["O", "2n", 0.2515, 0.5, 0.2922]], "relaxed_in": "r²SCAN+U (U = 2.3 eV on Co)", "starting_structure": "a calculated one from the Materials Project"}, "ground_state": {"method": "r²SCAN+U", "program": "dft", "energy_above_hull_meV_per_atom": 49, "magnetic_order": "antiferromagnetic"}, "notes_on_the_results": {"notes": ["With an atom moved, the magnetic atoms' orbitals changed their filling, so the response couldn't be followed.", "The remaining notes are on the crystal's structure and ground state.", "Another structure of this formula, one from the Materials Project in space group I4_1/amd, lies 42 meV per atom below the crystal."]}, "run_times": {"this_calculation": ["r²SCAN+U single point with Berry-phase polarisation (14 atoms, 392 k-points, spin-polarised): 1.9 min on 16 vCPUs (Intel Xeon)."]}}